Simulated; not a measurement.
{"formula": "Bi4Si3O12", "space_group": "I-43d", "property": "relaxed structure and ground state", "method": {"name": "r²SCANh", "program": "dft", "in_general": "The crystal is relaxed with density functional theory in a plane-wave PAW code, using r²SCANh, a hybrid of r²SCAN with a tenth of exact exchange, with spin. DFT starts from a learned potential's guess (PET-MAD or PET-OMat) where that lies near the starting structure, and from the starting structure too where the guess goes far. A few collinear magnetic orders are tried wherever a moment survives, and the relaxation keeps the starting symmetry unless such an order lowers it. All this is at 0 K, for perfectly ordered crystals, without zero-point energy, spin–orbit coupling, a Hubbard U or long-range dispersion forces. Here r²SCAN relaxes each crystal first and searches its magnetic orders. r²SCANh then relaxes it again on a coarser k-mesh, and its energy is corrected to the usual mesh by the change that r²SCAN shows between the two. That leaves an error of about 2 meV per atom in an insulator, and up to 20 in a metal. Where both functionals give a crystal no moments and a gap of over 0.15 eV, and r²SCAN shows that the coarser mesh displaces its structure, that is corrected in the same way.", "caveats": ["Spin–orbit coupling, which is left out, may narrow this gap. In our tests on 266 insulators with bismuth, pooled over methods from PBE and r²SCAN to hybrids and G₀W₀, it took 0.45 eV off the gap in the median, and up to 1.7."]}, "values": {"volume_Å3_per_atom": 14.37, "density_g_per_cm3": 6.77, "formation_energy_eV_per_atom": -2.176, "band_gap_eV": 5.35, "least_direct_gap_eV": 5.41, "magnetic_order": "none"}, "structure": {"cell": {"a": 10.297}, "sites": [["Bi", "16c", 0.0847, 0.0847, 0.0847], ["Si", "12a", 0.375, 0, 0.25], ["O", "48e", 0.0377, 0.1174, 0.6902]], "relaxed_in": "r²SCANh", "starting_structure": "a measured one from the Crystallography Open Database", "before_relaxation": {"space_group": "I-43d", "cell": {"a": 10.287}, "sites": [["Bi", "16c", 0.0849, 0.0849, 0.0849], ["Si", "12a", 0.375, 0, 0.25], ["O", "48e", 0.0389, 0.119, 0.691]]}}, "measured": ["Measured at an unlisted temperature: a = 10.287 Å (Zeitschrift für Kristallographie 212, 48, 1997; COD 9011510). The relaxed volume is 0.3% larger. In the measured cell, the relaxed fractional coordinates put every atom within 0.03 Å of its measured place."], "notes_on_the_results": {"notes": ["Relaxed Bi₄Si₃O₁₂: space group I-43d, 38 atoms in the primitive cell, 14.37 Å³ per atom, 6.77 g/cm³", "Neighbours: Bi has 6 O (3 at 2.16 and 3 at 2.61 Å) [BiO₃ trigonal pyramid]. Si has 4 O at 1.63 Å [SiO₄ tetrahedron]. O has 1 Si at 1.63 Å and 2 Bi at 2.16 and 2.61 Å. The shortest Bi–Si distance is 3.55 Å and Bi–Bi 3.83 Å.", "Formation energy: −2.176 eV per atom, from rhombohedral Bi (space group R-3m), Si (space group Fd-3m) and O₂ molecules.", "Magnetism: no moments.", "r²SCAN had relaxed the crystal to 14.43 Å³ per atom.", "Band gap (r²SCANh): 5.35 eV, indirect, from H to a point near k = (0.53, 0, 0). At their nearest, the two edges' k-points lie 0.28 Å⁻¹ apart. The least direct gap is 5.41 eV, at a point near k = (0.81, 0, 0). Spin–orbit coupling, which is left out, may narrow this gap. In our tests on 266 insulators with bismuth, pooled over methods from PBE and r²SCAN to hybrids and G₀W₀, it took 0.45 eV off the gap in the median, and up to 1.7. On this structure r²SCAN's gap is 4.62 eV, and its least direct gap is 4.68 eV. Here k is in the reciprocal axes of the conventional cell."]}, "run_times": {"this_calculation": ["The learned potential PET-MAD, first guess at the structure, which DFT may not use (38 atoms): 10 s on 4 vCPUs (AMD EPYC).", "r²SCAN single point, 2 runs (38 atoms): 14 s (2×2×2 k-mesh) and 58 s (3×3×3 k-mesh, spin-polarised) on 4 vCPUs (Intel Xeon).", "r²SCAN single point, 2 runs (38 atoms, 5×5×5 k-mesh): 10 to 25 s each on 16 vCPUs.", "r²SCAN relaxation (38 atoms, 3×3×3 k-mesh, 6 steps): 14 s on 16 vCPUs (AMD EPYC).", "r²SCANh relaxation (38 atoms, 2×2×2 k-mesh, 5 steps): 33 s on 16 vCPUs (AMD EPYC).", "r²SCAN single point with band energies, 3 runs (38 atoms, 3×3×3 k-mesh): from 18 s (bands at 22 k-points) to 22 s (bands at 23 k-points) on 16 vCPUs (AMD EPYC), summing to 59 s.", "r²SCANh single point with band energies (38 atoms, 3×3×3 k-mesh, bands at 3 k-points): 1.9 min on 16 vCPUs (Intel Xeon).", "Together these used 74 vCPU-minutes."]}}